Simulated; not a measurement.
{"formula": "ScZr", "space_group": "Pmmn", "property": "electric field gradients and quadrupole couplings", "method": {"name": "r²SCAN", "program": "dft", "known_error": "In our tests on 74 crystals, 83 quadrupole couplings of various elements lay typically 10% from the measured ones, and within 25% four times in five, though small ones can be far off."}, "notes": ["The gradients are for atoms at rest. Vzz is the tensor's principal value of largest size. A coupling is the size of eQVzz/h, for the isotope's tabulated quadrupole moment Q (Stone, IAEA, INDC(NDS)-0833, 2021)."], "caution": "Some of these results are doubtful; see the notes after them.", "structure": {"origin_choice": 2, "cell": {"a": 3.257, "b": 5.085, "c": 5.789}, "sites": [["Sc", "2a", 0.25, 0.25, 0.0932], ["Zr", "2b", 0.25, 0.75, 0.4194]], "relaxed_in": "r²SCAN", "starting_structure": "a calculated one from the Open Quantum Materials Database"}, "values": {"sites": {"Sc": {"Vzz_1e21_V_per_m2": 2.81, "asymmetry": 0.91, "Vzz_axis": "along b", "isotope": "45Sc", "quadrupole_coupling_size_MHz": 15.0, "highest_NQR_line_MHz": 2.92}, "Zr": {"Vzz_1e21_V_per_m2": 5.73, "asymmetry": 0.54, "isotope": "91Zr", "quadrupole_coupling_size_MHz": 24.4, "highest_NQR_line_MHz": 6.96}}}, "ground_state": {"method": "r²SCAN", "program": "dft", "energy_above_hull_meV_per_atom": 20, "magnetic_order": "none"}, "notes_on_the_results": {"notes": ["At Zr, a coarser mesh of k-points may change the gradient by up to a quarter, or by 0.04 × 10²¹ V/m² where it is small.", "Where the asymmetry is near 1, Vzz's sign and axis say little.", "The remaining notes are on the crystal's structure and ground state.", "Another structure of this formula, one from OQMD in space group C2/m, lies 6 meV per atom below the crystal."]}, "run_times": {"this_property": ["r²SCAN single point with electric field gradients, 2 runs (4 atoms): 10 s (3,960 k-points) and 12 s (10,304 k-points) on 16 vCPUs (AMD EPYC)."]}}